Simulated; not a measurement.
{"formula": "KCo(HCO2)3", "space_group": "C2/c", "property": "refractive index and optical absorption", "method": {"name": "r²SCAN+U by independent particles, moved to HSE06's gap, without excitons, local fields, phonons or spin–orbit coupling", "program": "dft", "known_error": "We have no test on magnets, and in our tests on 54 other crystals with direct gaps over 1.2 eV, it missed the refractive index measured below the gap by 3% on average."}, "notes": ["In a magnet one shift for all transitions is crude, and those within an ion's own shell, which colour many such crystals, are missing.", "The onsets share the error of HSE06's gap. In our tests on 44 magnetic insulators of 3d metals, HSE06 missed the measured gap, mostly an edge of absorption, by 0.7 eV on average, and was usually too wide.", "Coordinates of k are in the reciprocal axes of the conventional cell.", "The remaining notes are on the crystal's structure and ground state.", "In our tests on oxides, the gap in r²SCAN with a U missed measured ones by 0.5 eV on average, and was about as often too wide as too narrow.", "r²SCAN+U can choose the wrong magnetic order, or give one to a crystal that really has none."], "caution": "The crystal's structure or ground state is in some doubt; see the notes after the results.", "structure": {"cell": {"a": 10.752, "b": 8.982, "c": 6.819, "beta": 94.53}, "sites": [["K", "4e", 0, 0.1019, 0.25], ["Co", "4c", 0.25, 0.25, 0], ["H", "4e", 0, 0.6206, 0.25], ["H", "8f", 0.1179, 0.4492, 0.4789], ["C", "4e", 0, 0.7434, 0.25], ["C", "8f", 0.1794, 0.4442, 0.3567], ["O", "8f", 0.07, 0.1912, 0.8785], ["O", "8f", 0.1653, 0.3336, 0.2451], ["O", "8f", 0.2452, 0.9503, 0.6585]], "relaxed_in": "r²SCAN+U (U = 2.3 eV on Co)", "starting_structure": "a measured one from the Crystallography Open Database"}, "values": {"refractive_index_at_long_wavelengths": 1.6, "electronic_permittivity": 2.55, "refractive_index_at_589_nm": 1.62, "refractive_index_at_589_nm_by_polarisation": {"at 37° from a": 1.54, "at 42° from c": 1.63, "along b": 1.66}, "birefringence_at_long_wavelengths": 0.11, "birefringence_at_589_nm": 0.119, "abbe_number": 44, "onset_of_direct_absorption_at_1_per_μm_eV": 4.82, "onset_above_band_gap_eV": 0.15, "onset_of_direct_absorption_at_10_per_μm_eV": 5.82, "direct_absorption_at_589_nm_per_μm": 0, "efficiency_of_an_ideal_solar_cell_0.5_μm_thick_by_direct_absorption_percent": 0.0}, "ground_state": {"method": "r²SCAN+U", "program": "dft", "energy_above_hull_meV_per_atom": 117, "magnetic_order": "ferromagnetic", "kind_of_order_is_decided_in_this_method": false}, "notes_on_the_results": {"notes": ["Every transition is moved up by 1.04 eV, which makes the least direct gap 4.68 eV, as in HSE06. That is also its band gap, to within 0.02 eV.", "The transition across r²SCAN+U's least direct gap, at the zone-boundary point k = (0.5, 0.5, −0.5), is forbidden or nearly so: its Kane energy 2|p|²/m is under 0.01 eV. The first transition at that point whose mean Kane energy is 1 eV or more lies 1.66 eV higher.", "The polarisations' onsets lie close together: their spread, from where one reaches 1 per μm to where all do, is 0.04 eV.", "Up to 12 eV, the mean ε₂, smoothed by 0.1 eV, has peaks of 0.96 at 6.3 eV, 3.1 at 7.6 eV and 2.0 at 11.3 eV.", "The remaining notes are on the crystal's structure and ground state.", "The lowest calculated mixture of competing phases rests on the fitted energy of Co, with which that metal's compounds are usually off by 0.1 eV for each of its atoms, and seldom by over 0.3. Alloys and other metal-rich compounds of Co are left out in r²SCAN+U, and one of them might lower the mixture.", "The magnetic order is undecided, since the lowest states are too close to rank with confidence.", "The gap depends on the order: in r²SCAN+U and on the same k-points, another state, with opposed spins and no net moment, has a gap that is 0.14 eV wider."]}, "run_times": {"this_property": ["HSE06 single point with band energies (28 atoms, 18 k-points, bands at 4 k-points, spin-polarised): 37 s on 16 vCPUs (AMD EPYC).", "r²SCAN+U single point with independent-particle optics (28 atoms, 144 k-points, 72-point k-mesh for the optics, 165 bands, k·p interpolation between the k-points, spin-polarised): 79 s on 16 vCPUs (AMD EPYC).", "r²SCAN+U single point with independent-particle optics (28 atoms, 144 k-points, 1 k-point for the optics, 56 empty bands, spin-polarised): 79 s on 16 vCPUs (AMD EPYC).", "Together these used 52 vCPU-minutes."]}}